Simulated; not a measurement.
{"formula": "KNaHfTe3", "space_group": "C2/m", "property": "Bader charges", "method": {"name": "r²SCAN+rVV10, with Bader's analysis of the density", "program": "our DFT code", "known_error": "In our tests on over 100 crystals, our DFT code's and VASP's mean charges of an element differed by 0.01 e in the median, and by about 0.3 e at most, in perchlorates, where our DFT code's match a calculation with all the electrons."}, "notes": ["A Bader charge is not an oxidation state: in a salt it's usually smaller, and in an alloy it also counts how the atoms share the space.", "Our own script averages the atoms' charges, and gives any maximum of the density on a bond between two like atoms of a non-metal or metalloid to those atoms.", "The values leave out spin–orbit coupling.", "The remaining notes are on the crystal's structure and ground state.", "The gap in r²SCAN+rVV10 is typically 20 to 30% too narrow, by our tests.", "With spin–orbit coupling a gap in r²SCAN+rVV10 is usually too narrow, so it needn't be nearer the real one than the gap without."], "values": {"mean_charges_e": {"K": 0.78, "Na": 0.85, "Hf": 1.91, "Te": -1.18}, "mean_basin_volumes_Å3": {"K": 21.4, "Na": 10.5, "Hf": 15.3, "Te": 48.0}}, "structure": {"cell": {"a": 7.565, "b": 12.928, "c": 8.162, "beta": 106.84}, "sites": [["K", "4g", 0, 0.3455, 0], ["Na", "2a", 0, 0, 0], ["Na", "2d", 0, 0.5, 0.5], ["Hf", "4h", 0, 0.1701, 0.5], ["Te", "4i", 0.1958, 0, 0.7113], ["Te", "8j", 0.2485, 0.3226, 0.7088]], "relaxed_in": "r²SCAN+rVV10", "starting_structure": "a calculated one from the Open Quantum Materials Database"}, "ground_state": {"method": "r²SCAN+rVV10", "program": "our DFT code", "energy_above_hull_meV_per_atom": 5, "magnetic_order": "none"}, "run_times": {"this_property": ["Our DFT code, r²SCAN+rVV10 single point with Bader charges (12 atoms, 96 k-points): 19 s on 16 vCPUs (Intel Xeon)."]}}